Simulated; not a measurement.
{"film": "amorphous InGaZnO₄ of low density (5.53 g/cm³)", "defect": "two H in an oxygen vacancy", "method": "Plane-wave PAW DFT in VASP 6.6.1, with the potentials In_d, Ga_d_GW, Zn, O and H, at 450 eV, in a periodic amorphous cell of about 72 metal atoms, made self-consistent at the one k-point (¼, ¼, ¼). Each run begins with a rough one in PBEsol, which in a charged cell gives a BRMIX warning, as it starts from neutral atoms. Every run is a single point at a structure that r²SCAN relaxed in our DFT code, in a cell that a learned potential had quenched. A defect's structure is a minimum from a search about one site. It needn't be the lowest there, nor its charge the stable one. The cell has one defect for about 100 O, and a uniform background cancels any charge. Its O are matched to the perfect film's by the least movement, which also names any vacant site, and a distance from the defect is from the nearest of that site and its H. r²SCAN and LAK are meta-GGAs, and HSE06 is a screened hybrid. A quadrupole coupling, as NMR sees it, is C_Q = eQV_zz/h, where V_zz is the largest principal value in size of the electric field gradient at the nucleus, with the atoms at rest and no spin. η is that tensor's asymmetry, from 0 to 1, and near 1 the sign of C_Q means little. Q is 2.85783 for ²H, −25.58 for ¹⁷O, 772 for ¹¹⁵In, 107 for ⁷¹Ga and 122 for ⁶⁷Zn, in mb (Pyykkö, Mol. Phys. 116, 1328, 2018), the last good to 8%. The cores are frozen, so their polarisation is left out. The atoms described are any H, any hydroxyl's O, the nearest metal to any H on metal and, where electrons are trapped, the nearby metal or pair of metals whose spheres gain most s electrons in r²SCAN. Beside an H, those must also match the metals that hold the electrons in our DFT code. If that leaves no O or no metal, the most changed one is added, which is that within 4 Å whose 1s level the defect moves most, up or down. In, Ga and Zn count as bonded to O within 2.65, 2.35 and 2.5 Å, and to H within 2.45, 2.2 and 2.25, and H to O within 1.3.", "film's_making": "The film is modelled by 8 cubic, periodic and stoichiometric cells of 168 atoms, with no surface and no hydrogen of their own. A learned potential cooled each from a melt, at 10 K/ps from 1,900 to 700 K, in a swollen box that it then released, which left it less dense, with wider voids. r²SCAN relaxed the cells to zero pressure, though a cube keeps a shear stress of about 1 GPa, and aged them: it put a vacancy (neutral, and +2) or a proton at each O, or a hydride beside each metal atom, relaxed, undid that and relaxed again, and kept any form that was over 0.04 eV lower with no O–O or metal–metal bond. A wider search can still find lower ones. A sputtered or ALD film isn't made so, and its structure may differ.", "known_errors": "Against PySCF's r²SCAN with all electrons in 11 small molecules, the gradients at In, Ga and Zn were on average 10 to 12% too small with the usual potentials, and 2 to 4% with semicore ones, which free the next s and p shells. With either they were about 4% too small at O, and 3% too large at H. In four cells of amorphous InGaZnO₄, semicore potentials raised In's by 10%, Ga's by 9% and Zn's by 4%. No value here is corrected for that. In five defects' cells with the usual potentials, a cutoff of 600 eV or four k-points moved an element's in r²SCAN by under 1% on average. No larger cell was tried, and no second code has repeated a film.", "lab_check": "Against seven measured couplings of Zn, Ga and O in crystalline oxides and hydroxides, r²SCAN's median miss was 20%, which misses our bar of 15%, LAK's 20% and HSE06's 18%. r²SCAN's were 20 to 26% too small at three Ga, 43% at the one Zn, and up to 17% too large at three O. With semicore potentials, which we tried afterwards, its median miss was 18%. We found none at In or H, or in a film.", "series": "Quadrupole couplings: pairs of H in oxygen vacancies in amorphous InGaZnO₄ of low density (5.53 g/cm³)", "cell": {"name": "cell 8, site 85", "atoms_with_no_defect": "In24 Ga24 Zn24 O96", "side_Å": 13.19, "film's_density_g/cm³": 5.53}, "charge": "+2", "hydrogen_is": "one H on metal and a hydroxyl", "metals_about_the_vacant_site_in_the_perfect_film": "In2Zn", "atoms_within_4_Å_of_the_defect_or_described_below,_by_their_numbers_in_this_cell,_xyz_in_Å": "the vacant site: 0.40 -0.01 0.11; H 167: 0.00 0.00 0.00; H 168: 3.38 -1.99 -1.11; O 94: 3.35 -2.97 -1.29; O 153: 3.79 -0.33 -1.10; In 21: -0.40 1.70 -0.79; In 15: -0.33 -1.92 -0.05; Ga 30: 2.49 -3.78 0.25; Zn 59: 5.27 -3.47 -1.59; Ga 26: 5.41 -0.81 -0.20; Zn 57: 2.87 0.74 0.20; O 130: 1.78 2.21 -0.24; Zn 63: 3.59 -0.12 -3.03; In 4: 1.89 -3.14 -3.11; O 72: 1.57 -2.37 0.91; O 162: 4.87 -1.96 1.19; O 135: -2.21 -1.53 0.99; O 152: 0.29 1.05 -2.65; O 149: -1.76 -1.46 -1.81; O 106: 6.26 -1.70 -1.55; O 115: 2.70 -1.51 -4.04; O 124: -1.62 2.46 1.12; O 127: -2.69 1.33 -1.10; O 81: 0.40 -3.16 -1.67; O 116: 3.18 0.19 1.98; Zn 61: -1.04 -0.19 -3.21; Zn 69: 2.77 -1.72 2.29; O 136: -1.42 0.41 3.15; In 12: -3.45 -0.75 -0.69; O 91: 3.58 -4.45 1.61; O 73: 5.40 -4.17 -3.36; Zn 66: 5.46 -3.80 1.42; O 134: 1.87 -5.37 -0.41; Ga 41: -2.86 -0.48 2.42; O 85: 6.32 -4.30 -0.24; O 118: 1.37 -1.04 3.77; O 160: 2.65 -5.02 -3.51; O 110: -0.57 3.70 -1.25; Ga 44: -3.31 2.08 0.54", "nuclei": [{"nucleus": "²H of atom 167", "is": "an H on metal", "neighbours_(and_how_many_O_each_metal_has)": "In at 1.92 Å (5 O), In at 1.95 Å (5 O); nearest O at 2.85 and 2.86 Å", "C_Q_MHz": {"r²SCAN": 0.058, "LAK": 0.061, "HSE06": 0.06}, "η": {"r²SCAN": 0.15, "LAK": 0.15, "HSE06": 0.15}}, {"nucleus": "²H of atom 168", "is": "a hydroxyl's H", "neighbours_(and_how_many_O_each_metal_has)": "nearest O at 1.005 and 1.70 Å; its O has Ga at 1.94 Å (4 O), Zn at 2.00 Å (4 O), In at 2.34 Å (5 O)", "C_Q_MHz": {"r²SCAN": 0.182, "LAK": 0.18, "HSE06": 0.182}, "η": {"r²SCAN": 0.02, "LAK": 0.02, "HSE06": 0.02}}, {"nucleus": "¹⁷O of atom 94", "is": "a hydroxyl's O", "neighbours_(and_how_many_O_each_metal_has)": "Ga at 1.94 Å (4 O), Zn at 2.00 Å (4 O), In at 2.34 Å (5 O); H at 1.005 Å", "from_the_defect_Å": 1.0, "in_the_perfect_film": "Ga at 1.83 Å (4 O), Zn at 1.89 Å (4 O), In at 2.14 Å (5 O)", "moved_from_there_Å": 0.17, "in_the_perfect_film_in_r²SCAN": {"C_Q_MHz": 5.33, "η": 0.3}, "C_Q_MHz": {"r²SCAN": -4.03, "LAK": -4.34, "HSE06": -4.03}, "η": {"r²SCAN": 0.26, "LAK": 0.24, "HSE06": 0.26}}, {"nucleus": "¹¹⁵In of atom 21", "is": "the nearest metal to an H on metal", "neighbours": "O at 2.06, 2.09, 2.30, 2.35 and 2.38 Å; H at 1.92 Å; nearest metal Zn at 3.14 Å", "from_the_defect_Å": 1.92, "in_the_perfect_film": "O at 2.07, 2.07, 2.11, 2.28, 2.39 and 2.48 Å; nearest metal Zn at 3.10 Å", "moved_from_there_Å": 0.05, "in_the_perfect_film_in_r²SCAN": {"C_Q_MHz": -311, "η": 0.58}, "C_Q_MHz": {"r²SCAN": 240, "LAK": 238, "HSE06": 253}, "η": {"r²SCAN": 0.99, "LAK": 0.99, "HSE06": 0.97}}], "other_atoms_within_4_Å": {"columns": "the atom (and its neighbours), its distance from the defect in Å, C_Q in MHz in the perfect film in r²SCAN, the same here in r²SCAN, LAK and HSE06, and η here in r²SCAN", "rows": ["O 153 (GaZn2) 1.70 5.61 3.40 3.14 3.55 0.61", "In 15 (5 O and 1 H, was 6 O) 1.95 -204 -110 -108 -115 0.85", "Ga 30 (4 O) 2.42 20.9 -22.8 -22.8 -23.8 0.84", "Zn 59 (4 O) 2.45 16.7 -20.4 -20.5 -21.0 0.94", "Ga 26 (4 O) 2.51 12.5 -18.1 -18.1 -18.9 0.23", "Zn 57 (3 O, was 4 O) 2.58 -14.0 53.5 54.6 53.9 0.11", "O 130 (InGaZn2) 2.64 -2.73 2.47 2.39 2.54 0.51", "Zn 63 (4 O) 2.68 41.1 26.8 27.4 27.5 0.33", "In 4 (5 O) 2.74 46 140 140 147 0.91", "O 72 (InGaZn) 2.75 4.43 5.37 4.99 5.60 0.45", "O 162 (GaZn3) 2.75 2.81 2.81 2.54 2.94 0.83", "O 135 (In2Ga2) 2.86 2.56 2.48 2.43 -2.54 0.97", "O 152 (In2Zn) 2.86 4.11 4.12 3.77 4.35 0.77", "O 149 (In3Zn) 2.91 -2.03 -1.53 -1.32 -1.76 0.30", "O 106 (Ga2Zn) 2.92 5.09 5.06 4.72 5.25 0.31", "O 115 (InGaZn) 3.04 5.34 5.70 5.16 5.97 0.48", "O 124 (In3Ga) 3.15 -2.58 -2.49 -2.49 -2.49 0.22", "O 127 (In2Ga2) 3.20 1.69 1.54 1.50 1.52 0.48", "O 81 (In4) 3.26 2.14 2.69 2.60 2.76 0.74", "O 116 (InZn3) 3.35 3.05 2.77 -2.55 2.90 0.98", "Zn 61 (4 O) 3.38 -20.8 -20.6 -20.8 -21.5 0.36", "Zn 69 (5 O) 3.47 -15.2 14.3 14.7 14.8 0.76", "O 136 (InGa2) 3.48 5.82 5.61 5.15 5.88 0.06", "In 12 (6 O) 3.60 -155 -162 -159 -171 0.40", "O 91 (Ga2Zn) 3.68 4.42 4.82 4.64 4.94 0.76", "O 73 (Ga2Zn) 3.72 5.21 5.26 4.78 5.48 0.64", "Zn 66 (4 O) 3.74 27.9 26.7 27.1 27.0 0.32", "O 134 (InGaZn2) 3.78 3.17 3.42 3.16 3.60 0.72", "Ga 41 (4 O) 3.78 19.0 20.0 19.9 20.7 0.47", "O 85 (GaZn2) 3.84 4.35 4.53 4.20 4.68 0.63", "O 118 (InGa2Zn) 3.93 4.03 3.92 3.70 4.08 0.14", "O 160 (In2GaZn) 3.94 2.64 -2.57 -2.32 -2.75 0.94", "O 110 (In2Zn) 3.95 5.22 5.04 4.65 5.30 0.50", "Ga 44 (4 O) 3.95 -23.4 -24.5 -24.6 -25.7 0.51"]}, "run_times": ["r²SCAN ground state, with core levels and field gradients, in VASP, 2 runs (168 to 169 atoms): 658 to 925 s each on 16 vCPUs (AMD EPYC).", "LAK ground state, with core levels and field gradients, in VASP (169 atoms): 727 s on 16 vCPUs (Intel Xeon).", "HSE06 ground state, with core levels and field gradients, in VASP (169 atoms): 3,034 s on 16 vCPUs (Intel Xeon)."]}